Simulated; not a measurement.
{"property": "hyperfine couplings of a paramagnetic defect, as ESR and ENDOR would see them", "host": "β-Si₃N₄", "formula": "Si3N4", "defect": "an interstitial Rh", "symbol": "Rh_i", "charge": 2, "spin_S": "1/2", "method": "Every coupling is calculated by DFT, and not measured, in the plane-wave PAW program VASP 6.6.1 (a patched build), with the tensors as in Szász, Hornos, Marsman and Gali (Phys. Rev. B 88, 075202). Each is under its method's name: the screened hybrid HSE06; DD-PBE0, an unscreened hybrid with a share of 1/ε∞ = 0.248 of exact exchange (with ε∞ from r²SCAN in our DFT code); the meta-GGA r²SCAN; or the GGA PBEsol. With less exact exchange a trapped carrier tends to spread further. The cell has 168 sites, on r²SCAN's lattice from our DFT code, with the Γ point alone, a cutoff of 400 eV and the PAW files N, Rh_sv_GW and Si_GW. The starting structure and the spin came from an earlier search over sites, shapes and spins, in r²SCAN and HSE06 in our DFT code. HSE06 relaxed it at that spin, aiming at forces under 0.05 eV/Å. Each method was then made self-consistent at that one structure and spin, from HSE06's orbitals. The contact term includes VASP's perturbative term for the core's polarisation at N and Rh, which VASP finds with a GGA's potential in every method. It leaves out the frozen core's polarisation at Si. The calculation is scalar-relativistic, with no spin–orbit coupling, and so has no g shift and no orbital term. It has no vibrations either. Nuclear spins, moments and abundances are from EasySpin's table, after Stone (IAEA INDC(NDS)-0658 and 0650).", "lab_check": "For transition-metal guests' own nuclei, the method missed its check against 28 measured couplings: HSE06's median error in a coupling's size was 39%, with 8 within 30%. DD-PBE0's was 39%, r²SCAN's 51% and PBEsol's 48%. Even the 16 d³ and d⁵ ions of V to Fe, which have little orbital moment, were all too small in size in HSE06, by 30 to 57%. The 5 d⁷ and d⁸ ions of Co, Ni and Cu, whose orbital term is left out, were all too large, by 15 to 216%. For nuclei other than transition-metal guests' own, the method passed its check against 73 measured couplings of 45 centres: HSE06's median error in a coupling's size was 7%, with 65 within 30%. DD-PBE0's was 7%, r²SCAN's 10% and PBEsol's 19%. HSE06's median error in 16 measured quadrupole couplings' sizes was 8%, and 58 of 71 centres had the point group of their source's model. Signs weren't checked, and many of the measured values were read from abstracts or from others' tables. Another 8 measured centres have no finished calculation.", "known_error": "In tests in HSE06 on a few centres, the largest coupling of the atom with the most spin changed by up to 7% in a cell twice as large (5 centres, in SiC, AlN, Si₃N₄ and HfO₂), by up to 3% with a higher cutoff and finer grids (9 centres), and by under 1% when relaxed further (10). In the first two of those tests, weaker couplings changed by up to 11% and 6%. All of those were at the Γ point. For five more centres in smaller cells of InGaZnO₄, In₂O₃ and ZnO, three of them at a mean-value point, the higher cutoff and finer grids changed none by over 4%. In narrower gaps the spin reaches further, and the errors are larger: for Se⁺ in Si, in PBEsol, 512 sites on a mesh changed the nearest Si's coupling by about 20%, and a weaker one by over a factor of two. Each PAW file was tested on a few small radicals or free ions, against all-electron X2C in PySCF in the same functional, with the coupling's operator by our own code. Each isotope below has VASP's error in a for the worst test with s-like spin, and for the worst with pure p or d spin, whose a comes from polarisation alone, where there was such a test. Those errors are percentages of the all-electron HSE06 value, and a positive one lies on the side away from zero. With p or d spin, much of r²SCAN's and PBEsol's difference from HSE06 in a is this error in the core's treatment, so b and the atoms' spins compare the functionals more fairly. The field gradients weren't tested in that way. Quadrupole couplings of B, Zn, Ga, Ge and In may be somewhat off. Searching 47 defects again, with three times the random moves, found a state that was over 0.1 eV lower at 5 of their 154 stable charges (3%), all in oxides.", "definitions": "Couplings are for H = S·A·I, with the state's whole spin S, and include the sign of the isotope's magnetic moment. The isotropic part a is the contact term. The axial part b is half of the dipolar principal value of largest size, so an axial tensor has a + 2b along its axis and a − b across it. At g = 2, 28.0 MHz splits a line by 1 mT. Vzz is the electric field gradient's principal value of largest size, and η is |Vxx − Vyy|/|Vzz|. In the methods other than HSE06, b and Vzz are from the principal values whose axes lie nearest to HSE06's. An atom's spin is the net spin, in electrons, of all the space that is nearer to it than to any other atom, so a vacancy's is shared among its neighbours. The parts by angular momentum are those within its PAW sphere, which misses much of a diffuse orbital and can take in some of a neighbour's. Places are in Å from the defect's middle. They and the axes are in the Cartesian frame of the primitive cell below. A small v is a vacancy.", "notes": ["Spin lies in the d shell of Rh. Except in high-spin d⁵ and octahedral d³, the missing orbital term can change its couplings by up to a factor of three, or even their sign.", "A list of an atom's neighbours stops at twelve, so more can lie within its range of lengths."], "structure_in_HSE06": {"in_words": "One Rh lies between the sites, with 6 N at 2.29 to 2.49 Å and 6 Si at 2.81 to 2.84 Å.", "atoms_as_element_x_y_z_spin": ["Rh 0.00 0.00 0.00 0.78", "N 2.16 -0.22 0.71 0.00", "N 1.24 1.79 -0.71 0.00", "N -2.17 0.22 -0.71 0.00", "N -1.24 -1.79 0.71 0.00"]}, "spin_on_all_atoms_by_element": {"HSE06": {"N": 0.21, "Rh": 0.78, "Si": 0.0}, "DD-PBE0": {"N": 0.21, "Rh": 0.78, "Si": 0.0}, "r²SCAN": {"N": 0.22, "Rh": 0.78, "Si": 0.0}, "PBEsol": {"N": 0.3, "Rh": 0.69, "Si": 0.01}}, "isotopes": {"¹⁰³Rh": {"I": "1/2", "γ/2π_MHz/T": -1.348, "natural_abundance_percent": 100.0, "tests_on_radicals": {"with pure d spin": {"all_electron_a_in_HSE06_MHz": 95.3, "VASP's_error_percent": {"HSE06": 2, "r²SCAN": 7, "PBEsol": 1}}}}, "¹⁴N": {"I": "1", "γ/2π_MHz/T": 3.078, "Q_barn": 0.02044, "natural_abundance_percent": 99.632, "tests_on_radicals": {"with s-like spin": {"all_electron_a_in_HSE06_MHz": 127, "VASP's_error_percent": {"HSE06": 2, "r²SCAN": 13, "PBEsol": 5}}, "with pure p spin": {"all_electron_a_in_HSE06_MHz": 26.2, "VASP's_error_percent": {"HSE06": 6, "r²SCAN": 67, "PBEsol": 22}}, "VASP's_error_in_b_in_HSE06_percent": 3}}, "²⁹Si": {"I": "1/2", "γ/2π_MHz/T": -8.465, "natural_abundance_percent": 4.6832, "tests_on_radicals": {"with s-like spin": {"all_electron_a_in_HSE06_MHz": -416, "VASP's_error_percent": {"HSE06": 1, "r²SCAN": -5, "PBEsol": 2}}, "with pure p spin": {"all_electron_a_in_HSE06_MHz": -145, "VASP's_error_percent": {"HSE06": 3, "r²SCAN": -15, "PBEsol": 8}}, "VASP's_error_in_b_in_HSE06_percent": -1}}}, "about_the_shells": "No symmetry was imposed on the runs. The approximate point group has those of the crystal's operations that keep the nearby atoms within 0.07 Å (0.2 Å in a flexible network, if its bonds match), and the main spins and their couplings within 15%, in HSE06 or on a mesh if one was run. Spins and tensors are averaged over it, since the supercell and its k-point often have less symmetry than the defect. Where they split like nuclei by more than that, the group found is too low. A shell is the nuclei of one element that lie about as far from the defect's middle and whose principal values match within about 5% of the largest, by symmetry or by chance. Its values are their mean, and its place, neighbours and axis are those of one of them. Only the defect's own atoms, those with the most spin and the most strongly coupled are given, and none that lies nearly as close to the defect's image in the next cell. The values are for one frozen structure, whose spin can be gathered on fewer atoms than ESR finds. A real centre that hops or tunnels between like distortions shows their average, and one on another of the host's sites may differ.", "approximate_point_group": "Ci", "shells": [{"nucleus": "¹⁰³Rh", "count": 1, "role": "the defect's own and the one with the most spin in HSE06", "place_Å": "0.00 0.00 0.00", "neighbours": "6 N at 2.29 to 2.49 Å", "spin_on_each_atom": {"HSE06": 0.783, "DD-PBE0": 0.783, "r²SCAN": 0.776, "PBEsol": 0.691}, "spin_in_its_sphere_in_HSE06": {"s": 0.004, "p": -0.001, "d": 0.758}, "isotropic_a_MHz": {"HSE06": 45.8, "DD-PBE0": 47.6, "r²SCAN": 58.8, "PBEsol": 22.8}, "core's_part_of_a_in_HSE06_MHz": 15.2, "axial_b_MHz": {"HSE06": -20.5, "DD-PBE0": -20.5, "r²SCAN": -17.8, "PBEsol": -19.7}, "principal_values_in_HSE06_MHz": [81.6, 51.1, 4.71], "axis_of_b_in_HSE06": "-0.34 0.75 0.56"}, {"nucleus": "¹⁴N", "count": 2, "place_Å": "1.01 -2.16 -0.75", "from_the_nearest_atom_with_the_most_spin_Å": 2.49, "neighbours": "3 Si at 1.75 to 1.76 Å and 1 Rh at 2.49 Å", "spin_on_each_atom": {"HSE06": 0.095, "DD-PBE0": 0.095, "r²SCAN": 0.103, "PBEsol": 0.114}, "spin_in_its_sphere_in_HSE06": {"s": 0.006, "p": 0.066}, "isotropic_a_MHz": {"HSE06": 16.2, "DD-PBE0": 16.2, "r²SCAN": 18.8, "PBEsol": 15.0}, "core's_part_of_a_in_HSE06_MHz": -5.03, "axial_b_MHz": {"HSE06": 5.38, "DD-PBE0": 5.38, "r²SCAN": 5.8, "PBEsol": 6.01}, "principal_values_in_HSE06_MHz": [27.0, 10.9, 10.8], "axis_of_b_in_HSE06": "-0.44 0.89 0.15", "quadrupole_coupling_eQVzz/h_MHz": {"HSE06": -1.26, "DD-PBE0": -1.27, "r²SCAN": -1.22, "PBEsol": -0.98}, "η_in_HSE06": 0.27}, {"nucleus": "¹⁴N", "count": 2, "place_Å": "-1.24 -1.79 0.71", "from_the_nearest_atom_with_the_most_spin_Å": 2.29, "neighbours": "3 Si at 1.78 to 1.80 Å and 1 Rh at 2.29 Å", "spin_on_each_atom": {"HSE06": 0.004, "DD-PBE0": 0.003, "r²SCAN": 0.001, "PBEsol": 0.01}, "spin_in_its_sphere_in_HSE06": {"s": 0.001, "p": 0.002}, "isotropic_a_MHz": {"HSE06": 3.34, "DD-PBE0": 3.3, "r²SCAN": 3.22, "PBEsol": 4.18}, "core's_part_of_a_in_HSE06_MHz": -0.12, "axial_b_MHz": {"HSE06": 0.52, "DD-PBE0": 0.52, "r²SCAN": 0.43, "PBEsol": 0.79}, "principal_values_in_HSE06_MHz": [4.39, 2.87, 2.77], "axis_of_b_in_HSE06": "0.67 0.73 -0.14", "quadrupole_coupling_eQVzz/h_MHz": {"HSE06": 0.67, "DD-PBE0": 0.66, "r²SCAN": 0.68, "PBEsol": 0.73}, "η_in_HSE06": 0.72}, {"nucleus": "²⁹Si", "count": 2, "place_Å": "0.21 -2.70 -2.22", "from_the_nearest_atom_with_the_most_spin_Å": 3.5, "neighbours": "4 N at 1.72 to 1.76 Å", "spin_on_each_atom": {"HSE06": 0.002, "DD-PBE0": 0.002, "r²SCAN": 0.002, "PBEsol": 0.004}, "spin_in_its_sphere_in_HSE06": {"d": 0.001}, "isotropic_a_MHz": {"HSE06": 3.54, "DD-PBE0": 3.54, "r²SCAN": 3.89, "PBEsol": 3.2}, "axial_b_MHz": {"HSE06": -0.34, "DD-PBE0": -0.34, "r²SCAN": -0.36, "PBEsol": -0.36}, "principal_values_in_HSE06_MHz": [4.15, 3.6, 2.86]}, {"nucleus": "¹⁴N", "count": 2, "place_Å": "-2.17 0.22 -0.71", "from_the_nearest_atom_with_the_most_spin_Å": 2.29, "neighbours": "3 Si at 1.78 to 1.80 Å and 1 Rh at 2.29 Å", "spin_on_each_atom": {"HSE06": 0.004, "DD-PBE0": 0.004, "r²SCAN": 0.002, "PBEsol": 0.01}, "spin_in_its_sphere_in_HSE06": {"s": 0.001, "p": 0.002}, "isotropic_a_MHz": {"HSE06": 3.07, "DD-PBE0": 3.03, "r²SCAN": 3.07, "PBEsol": 3.83}, "core's_part_of_a_in_HSE06_MHz": -0.13, "axial_b_MHz": {"HSE06": 0.52, "DD-PBE0": 0.52, "r²SCAN": 0.44, "PBEsol": 0.78}, "principal_values_in_HSE06_MHz": [4.1, 2.57, 2.53], "axis_of_b_in_HSE06": "0.99 -0.05 0.12", "quadrupole_coupling_eQVzz/h_MHz": {"HSE06": -0.68, "DD-PBE0": -0.68, "r²SCAN": -0.69, "PBEsol": -0.67}, "η_in_HSE06": 0.9}, {"nucleus": "²⁹Si", "count": 2, "place_Å": "0.27 -2.73 0.74", "from_the_nearest_atom_with_the_most_spin_Å": 2.84, "neighbours": "4 N at 1.70 to 1.78 Å", "spin_on_each_atom": {"HSE06": -0.001, "DD-PBE0": -0.001, "r²SCAN": -0.001, "PBEsol": 0.0}, "spin_in_its_sphere_in_HSE06": {"p": -0.001}, "isotropic_a_MHz": {"HSE06": 2.96, "DD-PBE0": 2.95, "r²SCAN": 3.44, "PBEsol": 3.31}, "axial_b_MHz": {"HSE06": -0.56, "DD-PBE0": -0.56, "r²SCAN": -0.58, "PBEsol": -0.54}, "principal_values_in_HSE06_MHz": [3.6, 3.44, 1.83], "axis_of_b_in_HSE06": "-0.21 0.91 -0.35"}, {"nucleus": "²⁹Si", "count": 2, "place_Å": "-2.21 -1.56 -0.77", "from_the_nearest_atom_with_the_most_spin_Å": 2.81, "neighbours": "4 N at 1.70 to 1.78 Å", "spin_on_each_atom": {"HSE06": 0.0, "DD-PBE0": 0.0, "r²SCAN": 0.0, "PBEsol": 0.0}, "isotropic_a_MHz": {"HSE06": -0.28, "DD-PBE0": -0.32, "r²SCAN": -0.58, "PBEsol": -0.03}, "axial_b_MHz": {"HSE06": -0.72, "DD-PBE0": -0.72, "r²SCAN": -0.72, "PBEsol": -0.64}, "principal_values_in_HSE06_MHz": [-1.72, 0.51, 0.36], "axis_of_b_in_HSE06": "0.78 0.55 0.29"}, {"nucleus": "²⁹Si", "count": 2, "place_Å": "-2.20 -1.49 2.21", "from_the_nearest_atom_with_the_most_spin_Å": 3.45, "neighbours": "4 N at 1.72 to 1.80 Å", "spin_on_each_atom": {"HSE06": 0.0, "DD-PBE0": 0.0, "r²SCAN": 0.0, "PBEsol": 0.0}, "isotropic_a_MHz": {"HSE06": 1.18, "DD-PBE0": 1.2, "r²SCAN": 1.5, "PBEsol": 0.92}, "axial_b_MHz": {"HSE06": -0.3, "DD-PBE0": -0.3, "r²SCAN": -0.33, "PBEsol": -0.25}, "principal_values_in_HSE06_MHz": [1.5, 1.45, 0.58], "axis_of_b_in_HSE06": "0.61 0.60 -0.53"}], "agreement_between_methods": {"about": "Each is against HSE06. The overlap is 1 − Σ|s − s′|/Σ(|s| + |s′|) over all atoms, and is 1 where their spins are the same. The counts and the mean are over the shells above that have a principal value of 5 MHz or more in HSE06, and the mean is of the changes' sizes, in the principal value whose axis lies nearest to that of HSE06's largest. DD-PBE0 has nearly HSE06's share of exact exchange in this host, so their agreement is little test.", "DD-PBE0": {"overlap_of_the_atoms'_spins": 1.0, "shells_with_the_same_sign_of_a": "2 of 2", "same_strongest_shell": true, "mean_change_in_the_largest_principal_value_percent": 1}, "r²SCAN": {"overlap_of_the_atoms'_spins": 0.98, "shells_with_the_same_sign_of_a": "2 of 2", "same_strongest_shell": true, "mean_change_in_the_largest_principal_value_percent": 11}, "PBEsol": {"overlap_of_the_atoms'_spins": 0.91, "shells_with_the_same_sign_of_a": "2 of 2", "same_strongest_shell": true, "mean_change_in_the_largest_principal_value_percent": 15}}, "host_crystal": {"space_group": "P6_3/m", "primitive_cell_Å": ["0.0000 0.0000 -2.9061", "3.8027 -6.5865 0.0000", "-7.6055 0.0000 0.0000"], "supercell_matrix": [[0, 2, 1], [0, 1, -1], [-4, -1, 0]], "nearest_image_Å": 13.2}, "run_times": ["a rough start in PBEsol or PBEsol+U, an HSE06 relaxation, and the couplings in HSE06 and then in the three other methods, in VASP (169 atoms): 2,928 s on 16 vCPUs (AMD EPYC)."]}